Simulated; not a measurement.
{"formula": "CaZrGeO5", "space_group": "P-1", "property": "orbital make-up of the electronic states", "method": {"name": "r²SCAN, with Löwdin's projections of the states", "program": "our DFT code", "known_error": "In our tests on 61 crystals, our DFT code and VASP agreed within 0.05 eV on a centre and 1 point on a share nine times in ten, but another choice of orbitals often changes a share by 10 to 60% of itself, and typically moves a centre by 0.1 eV, or by 0.3 for an early metal's d and 0.7 for a metal's p."}, "notes": ["Our DFT code projects the states on free atoms' orbitals, made orthogonal by Löwdin's method, and our own script averages over energy, so counts and shares are approximate.", "A shell's centre is the mean energy of the middle 80% of its filled states, over all its element's atoms, and its marks are the means around their 10% and 90% points. Its count includes its share of the bonds, so a formally empty shell has one too.", "What a shell has below the lowest energy that is counted, as in the 2s bands of N, O and F, is left out, so its count can be short.", "Energies are from the valence-band top, and states are counted down to −12 eV, or −17 for Ge 4s. A shell may have gaps between its marks, so its centre is a mean and needn't be a level. Weight in a distant band can pull a mark far out, and the centre too.", "The shares of the highest filled and the lowest empty state are means over any states that are degenerate with them. Those within 0.3 eV can differ, since a flatter band nearby can outweigh that state.", "The rest of the states lies in shells that aren't named, such as most elements' outer s, or in no orbital, as between the atoms. Most metals' empty p shells aren't projected on, so their neighbours' counts and shares take in part of that weight.", "The empty d shell of Ca is projected on for the shares, and not for the counts.", "The d shell of Ca is wide enough to take in part of the neighbours' states, so its weight in the filled states can be too high.", "The remaining notes are on the crystal's structure and ground state.", "The gap in r²SCAN is typically 20 to 30% too narrow, by our tests."], "values": {"filled_shells": {"Zr 4d": {"electrons_per_atom": 1.7, "centre_eV": -2.74, "lower_mark_eV": -4.7, "upper_mark_eV": -1.0}, "Ge 4s": {"electrons_per_atom": 0.5, "centre_eV": -6.64, "lower_mark_eV": -6.9, "upper_mark_eV": -6.2}, "Ge 4p": {"electrons_per_atom": 1.0, "centre_eV": -3.83, "lower_mark_eV": -4.4, "upper_mark_eV": -2.4}, "O 2p": {"electrons_per_atom": 5.1, "centre_eV": -1.92, "lower_mark_eV": -4.4, "upper_mark_eV": -0.4}}, "shares_within_0.3_eV_of_the_valence_band_top_percent": {"O 2p": 94, "Zr 4d": 2, "Ca 3d": 1, "the rest": 3}, "shares_within_0.3_eV_of_the_conduction_band_bottom_percent": {"Zr 4d": 42, "Ge 4s": 20, "O 2p": 8, "Ca 3d": 3, "Ge 4p": 1, "the rest": 27}, "shares_of_the_highest_filled_state_percent": {"O 2p": 95, "Ca 3d": 1, "the rest": 4}, "shares_of_the_lowest_empty_state_percent": {"Zr 4d": 35, "Ge 4s": 21, "O 2p": 6, "Ca 3d": 3, "Ge 4p": 1, "the rest": 35}}, "structure": {"cell": {"a": 5.579, "b": 5.79, "c": 7.47, "alpha": 104.41, "beta": 101.8, "gamma": 107.27}, "sites": [["Ca", "2i", 0.346, 0.6808, 0.2051], ["Zr", "1a", 0, 0, 0], ["Zr", "1b", 0, 0, 0.5], ["Ge", "2i", 0.3148, 0.6747, 0.7508], ["O", "2i", 0.0736, 0.6628, 0.8729], ["O", "2i", 0.1028, 0.9303, 0.2509], ["O", "2i", 0.2828, 0.3748, 0.6044], ["O", "2i", 0.3113, 0.8912, 0.6253], ["O", "2i", 0.3974, 0.2461, 0.0568]], "relaxed_in": "r²SCAN", "starting_structure": "a calculated one from the Materials Project"}, "ground_state": {"method": "r²SCAN", "program": "our DFT code", "energy_above_hull_meV_per_atom": 10, "magnetic_order": "none"}, "run_times": {"this_property": ["Our DFT code, r²SCAN single point with density of states, 2 runs (16 atoms, 100 k-points, 968-point k-mesh for the density of states): 31 to 32 s each on 16 vCPUs (AMD EPYC).", "Of these, the runs added for the analysis of the shells used 8.5 vCPU-minutes.", "Of these, the runs added for the analysis of the band edges used 8.3 vCPU-minutes."]}}